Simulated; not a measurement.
{"formula": "ZnS", "space_group": "P3m1", "property": "band gap under pressure", "method": {"name": "r²SCAN, from cells of slightly less and more volume with the shape and atoms relaxed, at 0 K", "program": "dft", "known_error": "In our tests of r²SCAN on nine mostly stiff crystals without moments, the gap's dE/d ln V was on average 1.0 eV from the measured one and its dE/dP 7 meV per GPa, though a soft crystal's error per GPa can be many times that."}, "notes": ["The remaining notes are on the crystal's structure and ground state.", "The gap in r²SCAN is typically 20 to 30% too narrow, by our tests."], "values": {"gap_slope_with_pressure_meV_per_GPa": 58.7, "gap_slope_with_log_volume_eV": -4.61, "least_direct_gap_slope_with_log_volume_eV": -4.61, "hydrostatic_bulk_modulus_GPa": 78.5}, "measured": ["Measured on ZnS (sphalerite, F-43m): bulk modulus 77.1 GPa (298 K, adiabatic, from single-crystal constants).", "Measured on ZnS (β, F-43m): bulk modulus 76.6 GPa.", "Measured on ZnS (phase not stated): bulk modulus 77 GPa.", "Measured on ZnS (phase not stated): pressure slope of the gap 57 meV/GPa (direct gap).", "Measured on ZnS (phase not stated): pressure slope of the gap 63 meV/GPa (direct gap E0).", "Measured on ZnS (β, F-43m): pressure slope of the gap 57 meV/GPa."], "structure": {"cell": {"a": 3.81, "c": 62.288}, "sites": [["Zn", "1a", 0, 0, 0], ["Zn", "1a", 0, 0, 0.1001], ["Zn", "1a", 0, 0, 0.2001], ["Zn", "1a", 0, 0, 0.3501], ["Zn", "1a", 0, 0, 0.5001], ["Zn", "1a", 0, 0, 0.6501], ["Zn", "1a", 0, 0, 0.8], ["Zn", "1b", "1/3", "2/3", 0.1501], ["Zn", "1b", "1/3", "2/3", 0.3], ["Zn", "1b", "1/3", "2/3", 0.4001], ["Zn", "1b", "1/3", "2/3", 0.6], ["Zn", "1b", "1/3", "2/3", 0.7001], ["Zn", "1b", "1/3", "2/3", 0.85], ["Zn", "1b", "1/3", "2/3", 0.9501], ["Zn", "1c", "2/3", "1/3", 0.05], ["Zn", "1c", "2/3", "1/3", 0.2501], ["Zn", "1c", "2/3", "1/3", 0.45], ["Zn", "1c", "2/3", "1/3", 0.5501], ["Zn", "1c", "2/3", "1/3", 0.7501], ["Zn", "1c", "2/3", "1/3", 0.9], ["S", "1a", 0, 0, 0.0626], ["S", "1a", 0, 0, 0.1627], ["S", "1a", 0, 0, 0.3125], ["S", "1a", 0, 0, 0.4625], ["S", "1a", 0, 0, 0.6126], ["S", "1a", 0, 0, 0.7626], ["S", "1a", 0, 0, 0.9625], ["S", "1b", "1/3", "2/3", 0.1126], ["S", "1b", "1/3", "2/3", 0.2626], ["S", "1b", "1/3", "2/3", 0.3626], ["S", "1b", "1/3", "2/3", 0.5626], ["S", "1b", "1/3", "2/3", 0.6627], ["S", "1b", "1/3", "2/3", 0.8125], ["S", "1b", "1/3", "2/3", 0.9126], ["S", "1c", "2/3", "1/3", 0.0125], ["S", "1c", "2/3", "1/3", 0.2126], ["S", "1c", "2/3", "1/3", 0.4126], ["S", "1c", "2/3", "1/3", 0.5126], ["S", "1c", "2/3", "1/3", 0.7126], ["S", "1c", "2/3", "1/3", 0.8625]], "relaxed_in": "r²SCAN", "starting_structure": "a measured one from the Crystallography Open Database"}, "ground_state": {"method": "r²SCAN", "program": "dft", "energy_above_hull_meV_per_atom": 0, "band_gap_eV": 2.72, "magnetic_order": "none"}, "notes_on_the_results": {"notes": ["With 2% less and more volume (steps of 0.02 in ln V), and the shape and atoms relaxed, the pressure changes by +1.64 and −1.50 GPa, which is a bulk modulus of 78.5 GPa. Each 1% of volume changes a by 0.34% and c by 0.32%.", "The r²SCAN gap changes by +93 meV when squeezed and by −92 meV when stretched, so dE/d ln V is −4.61 eV and dE/dP is 58.7 meV per GPa.", "The gap stays direct, so the least direct gap has nearly the same slope."]}, "run_times": {"this_property": ["r²SCAN relaxation in a fixed cell, 5 runs (40 atoms, 100 k-points): from 29 s (1 step) to 2.0 min (4 steps) on 16 vCPUs (Intel Xeon), summing to 5.2 min.", "r²SCAN single point with band energies, 3 runs (40 atoms, 36 k-points, bands at 19 k-points): 22 to 39 s each on 16 vCPUs (Intel Xeon), summing to 94 s.", "Together these used 1.8 vCPU-hours."]}}